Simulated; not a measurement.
{"formula": "CsYZnTe3", "space_group": "Cmcm", "property": "band gap under pressure", "method": {"name": "r²SCAN+rVV10, from cells of slightly less and more volume with the shape and atoms relaxed, at 0 K", "program": "dft", "known_error": "In our tests of r²SCAN on nine mostly stiff crystals without moments, the gap's dE/d ln V was on average 1.0 eV from the measured one and its dE/dP 7 meV per GPa, though a soft crystal's error per GPa can be many times that."}, "notes": ["The slopes leave out spin–orbit coupling, which can change them.", "The remaining notes are on the crystal's structure and ground state.", "The gap in r²SCAN+rVV10 is typically 20 to 30% too narrow, by our tests.", "With spin–orbit coupling a gap in r²SCAN+rVV10 is usually too narrow, so it needn't be nearer the real one than the gap without."], "values": {"gap_slope_with_pressure_meV_per_GPa": null, "gap_slope_with_log_volume_eV": null, "least_direct_gap_slope_with_log_volume_eV": 1.01, "hydrostatic_bulk_modulus_GPa": 21.5}, "structure": {"cell": {"a": 4.385, "b": 16.731, "c": 11.638}, "sites": [["Cs", "4c", 0, 0.2557, 0.25], ["Y", "4a", 0, 0, 0], ["Zn", "4c", 0, 0.5404, 0.25], ["Te", "4c", 0, 0.9419, 0.25], ["Te", "8f", 0, 0.3768, 0.5574]], "relaxed_in": "r²SCAN+rVV10", "starting_structure": "a measured one from the Crystallography Open Database"}, "ground_state": {"method": "r²SCAN+rVV10", "program": "dft", "energy_above_hull_meV_per_atom": 0, "band_gap_eV": 1.73, "band_gap_with_spin_orbit_eV": 1.52, "magnetic_order": "none"}, "notes_on_the_results": {"notes": ["With 2% less and more volume (steps of 0.02 in ln V), and the shape and atoms relaxed, the pressure changes by +0.45 and −0.41 GPa, which is a bulk modulus of 21.5 GPa. Each 1% of volume changes a by 0.22%, b by 0.58% and c by 0.20%.", "The r²SCAN+rVV10 gap changes by −44 meV when squeezed and by +28 meV when stretched. Those make no single slope, as the bottom of the conduction bands moves to another k-point when stretched. The squeezed side alone gives a dE/d ln V of 2.21 eV and the stretched side 1.39, and neither counts as a result.", "The least direct gap changes by −21 meV when squeezed and by +19 meV when stretched, so its dE/d ln V is 1.01 eV and its dE/dP is −47.1 meV per GPa."]}, "run_times": {"this_property": ["r²SCAN+rVV10 relaxation in a fixed cell, 6 runs (12 atoms, 120 k-points): from 11 s (1 step) to 26 s (4 steps) on 16 vCPUs (AMD EPYC), summing to 1.9 min.", "r²SCAN+rVV10 single point with band energies, 3 runs (12 atoms, 24 k-points, bands at 54 k-points): 10 to 12 s each on 16 vCPUs (AMD EPYC), summing to 33 s.", "Together these used 39 vCPU-minutes."]}}